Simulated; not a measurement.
{"formula": "Ca2InRhO6", "space_group": "P2_1/c", "property": "lattice thermal conductivity", "of": {"temperature_K": 600}, "method": {"name": "the phonons' Boltzmann equation with three-phonon, four-phonon and isotope scattering but none by spins, and wave-like tunnelling between branches, on forces from r²SCAN", "program": "The DFT code, phono3py 4.13 and FourPhonon 1.3, with our own scripts for the force constants", "known_error": "Our test against measurement left out runs that failed such a check."}, "notes": ["The crystal is taken as perfectly ordered, and any mixing of its elements on one kind of site, as in a solid solution, would usually lower the conductivity, and greatly if their masses differ widely.", "An element's sites are numbered in the order in which the structure lists them.", "Wavevectors q are in the reciprocal axes of the conventional cell.", "The remaining notes are on the crystal's structure and ground state.", "r²SCAN can choose the wrong magnetic order, or give one to a crystal that really has none."], "caution": "Some of these results are doubtful; see the notes after them.", "structure": {"cell": {"a": 5.442, "b": 5.697, "c": 9.481, "beta": 124.3}, "sites": [["Ca", "4e", 0.2639, 0.0602, 0.7498], ["In", "2a", 0, 0, 0], ["Rh", "2d", 0.5, 0, 0.5], ["O", "4e", 0.1531, 0.045, 0.2602], ["O", "4e", 0.2625, 0.6842, 0.0491], ["O", "4e", 0.3771, 0.2102, 0.0616]], "relaxed_in": "r²SCAN", "starting_structure": "a calculated one from the Alexandria database"}, "values": {"conductivity_W_per_m_K": null}, "ground_state": {"method": "r²SCAN", "program": "dft", "energy_above_hull_meV_per_atom": 45, "magnetic_order": "antiferromagnetic"}, "notes_on_the_results": {"notes": ["Those differ slightly, which adds to the error of any difference between the runs, and can by itself fail a check.", "The conductivity isn't settled, since the fitted force constants miss the cubic forces by 31.1%, where the limit is 25%. That is a failure of the fit, which in a magnet or a metal can come of the electrons changing their state as the atoms move.", "The solution itself came to 2.65 W/(m K), as a mean over directions. That and the figures below may be far off, and count as no values. The force constants were fitted to the forces in 36 randomly displaced supercells, without the long-range forces of Born charges, for which the crystal's gap in r²SCAN is too narrow.", "By direction, the solution came to 2.48 W/(m K) along a, 2.65 along b and 2.66 along c, and its principal values are 2.48, 2.65 and 2.82. The lowest lies 8° from a.", "The forces are those of the antiferromagnetic state that was calculated, at 0 K. Its spins then have less symmetry than the crystal, so the fit averages the force constants over their domains, and misses the harmonic forces by 4.8%. Heat that the spins carry is left out, and so is their scattering of phonons. That scattering would lower the lattice's part, above all where the spins are disordered. In our test at 300 K, MnF₂, MnO and MnTe, and NiO and Fe₂O₃ with a U, came out at 0.7 to 1.4 times their measured conductivities, but Cr₂O₃ at 3.4 times.", "The heat capacity is 3.21 MJ/(m³ K). In displacements as large as classical thermal motion's, the cubic forces are 24% of the harmonic ones. The strongest bonds set that figure, which says little of a loosely held atom. Over all the modes, most of which carry little heat, the phonons' widths are on average 5.0% of their frequencies. Four-phonon collisions make 10% of the scattering of those that carry the heat.", "Half of the heat is carried by phonons below 69 cm⁻¹, and nine tenths below 220, in a spectrum that reaches 696. Half is carried by free paths of over 14 nm, in modes that hold 0.49% of the heat capacity. Half is carried by phonons that are faster than 3.3 km/s, and half by those that live longer than 3.8 ps. These medians follow whichever modes still carry the heat, so more scattering can raise them.", "By frequency, in steps of 50 cm⁻¹ from zero, the shares of the heat are 24, 47, 11, 6, 3, 2, 1 and 1%, with 5% above 400. By branch, counted from the lowest at each wavevector, the first 6 carry 23, 20, 27, 3, 2 and 2%, and the other 54 together 22%.", "These are the 8 modes with the largest shares of the heat on this mesh of 315 wavevectors, each with its number of equivalent wavevectors, its frequency, speed and lifetime, and their joint share: branch 3 at q = (1/9, 0, 0), ×2, 51 cm⁻¹, 6.1 km/s, 12 ps, 4.3%; branch 3 at q = (0, 1/7, 0), ×2, 58 cm⁻¹, 6.7 km/s, 7.4 ps, 3.6%; branch 3 at q = (1/9, 0, −1/5), ×2, 53 cm⁻¹, 6.5 km/s, 9.1 ps, 3.6%; branch 3 at q = (0, 1/7, 1/5), ×4, 80 cm⁻¹, 6.2 km/s, 4.9 ps, 3.3%; branch 3 at q = (0, 0, 1/5), ×2, 58 cm⁻¹, 6.6 km/s, 7.4 ps, 3.1%; branch 3 at q = (1/9, 1/7, −1/5), ×4, 77 cm⁻¹, 6.3 km/s, 4.0 ps, 2.8%; branch 3 at q = (1/9, 1/7, 0), ×4, 79 cm⁻¹, 6.4 km/s, 3.1 ps, 2.2%; branch 2 at q = (0, 0, 1/5), ×2, 33 cm⁻¹, 3.7 km/s, 15 ps, 2.1%. The modes nearest Γ also stand for the longer waves that the mesh misses, so their shares, and those of the lowest frequencies, depend on the mesh.", "It would be 9% higher without four-phonon scattering, the same with one isotope of each element, and the same by relaxation times, which treat every collision as resisting the flow. Tunnelling between modes gives 26% of it, or 0.69 W/(m K), which is left out of the shares of the heat above. Our own correction for the longest sound waves, which phono3py's mesh samples poorly, gives 13% of the conductivity. In grains of 100 nm, whose walls scatter every phonon, it is 2.28 W/(m K), or 86% as much. That includes 0.69 W/(m K) of tunnelling, which was calculated again with the walls' scattering added to the modes' widths. Of the heat in those grains, tunnelling aside, half is carried below 79 cm⁻¹ and nine tenths below 255, and the lowest three branches carry 64%. With tunnelling, the conductivity within such a grain is 2.13 W/(m K) along a, 2.32 along b and 2.26 along c. Tunnelling isn't calculated again for the mean values without four-phonon scattering and with one isotope of each element, but is held at 0.69 W/(m K).", "By the fitted force constants, the lowest optical mode at Γ is 101 cm⁻¹, with 31% of its kinetic energy on In, 25% on O (13% on O2 and 11% on O3), 24% on Rh and 20% on Ca; and the lowest mode of the waves that double the cell, at q = (0, 0, 1/2), is 68 cm⁻¹, moving the atoms mostly along a, with 34% of its kinetic energy on In, 24% on O, 22% on Rh and 20% on Ca. A mode can be low because its atoms are heavy, so these shares needn't show which atom is held most loosely.", "At 600 K its phonons are strongly damped. Heat then also shifts their frequencies, which is left out, and can change the value by a third or more.", "A separate calculation of its harmonic spectrum, by frozen waves, found no imaginary mode at its own wavevectors.", "The remaining notes are on the crystal's structure and ground state.", "Without a U, the gap in r²SCAN of a compound with moments on an open d shell can be several times too narrow.", "The ground state leaves out spin–orbit coupling, which is strong on Rh, and can change or remove the moments, and with them the order and any gap."]}, "run_times": {"this_property": ["Drawing of randomly displaced supercells: 3 s on 4 vCPUs (AMD EPYC).", "r²SCAN single point, 38 runs (spin-polarised): from 4.0 min (120 atoms, 24 k-points) to 42 min (200 atoms, 12 k-points) on 16 vCPUs, summing to 11 h.", "r²SCAN single point, 2 runs (200 atoms, spin-polarised): 1.9 h (12 k-points) and 2.9 h (16 k-points) on 32 vCPUs (Intel Xeon).", "phono3py and FourPhonon, phonon Boltzmann transport with three-phonon scattering and randomly sampled four-phonon processes, after a fit of force constants to given forces (20 atoms, 315 three-phonon q-points): 5.8 min on 16 vCPUs (AMD EPYC).", "Together these used 326 vCPU-hours."]}}